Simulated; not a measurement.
{"formula": "Ag4CuSe4", "space_group": "P1", "property": "relaxed structure and formation energy", "method": {"name": "r²SCAN+rVV10", "program": "dft"}, "notes": ["DFT took every step of the relaxation. No distortion of lower symmetry was looked for, except any that an order of spins or orbitals brings, so the crystal may be unstable against one.", "The hull is built from a list of measured and predicted phases of these elements, in the same method. Most of those were relaxed by a learned potential and then loosely by DFT, which in a few left the potential's cell as it was.", "In our tests the cohesive energies of 22 transition metals missed by 0.4 eV per atom on average, and a compound carries its elements' errors in proportion.", "The states at the Fermi level are averaged over about 0.1 eV.", "A label such as Ag1 counts that element's sites, in the structure's order.", "The formation energy is relative to fcc Ag, fcc Cu and trigonal Se."], "caution": "Some of these results are doubtful; see the notes after them.", "values": {"formation_energy_eV_per_atom": -0.049, "energy_above_hull_meV_per_atom": 83, "cohesive_energy_eV_per_atom": 3.12, "band_gap_eV": 0.0, "states_at_fermi_level_per_eV_per_atom": 0.3, "unenhanced_sommerfeld_coefficient_mJ_per_K2_per_mol_of_atoms": 0.71, "density_g_per_cm3": 6.82, "volume_Å3_per_atom": 21.94, "magnetic_order": "none", "dimensions_of_bonding": 3, "is_polar": true, "nearest_neighbours_Å": {"Cu–Se": 2.38, "Ag–Se": 2.51}, "neighbours": {"Ag1": "5 Se (4 at 2.55 to 2.57 and 1 at 3.47 Å) [AgSe₄ square, angles 81 to 100°; 1 more Se at 3.71 Å]", "Ag2": "4 Se (2 at 2.51 to 2.62 and 2 at 3.19 to 3.23 Å), 1 Cu at 2.69 Å and 2 Ag at 2.78 and 3.08 Å [AgSe₄, all to one side, with angles of 73 to 167°; 1 more Se at 3.48 Å]", "Ag3": "4 Se at 2.58 to 2.85 Å and 2 Ag at 2.78 and 3.16 Å [AgSe₄, with angles of 88 to 138°]", "Ag4": "4 Se at 2.57 to 2.89 Å and 2 Ag at 3.08 and 3.16 Å [AgSe₄, with angles of 76 to 133°]", "Cu": "4 Se at 2.38 to 2.45 Å and 1 Ag at 2.69 Å [CuSe₄, flat, with angles of 87 to 176°]", "Se1 and Se3": "1 Cu at 2.39 to 2.41 Å and 4 Ag at 2.57 to 2.89 Å", "Se2": "1 Cu at 2.45 Å and 5 Ag (3 at 2.55 to 2.62 and 2 at 3.19 to 3.47 Å)", "Se4": "1 Cu at 2.38 Å and 4 Ag (3 at 2.51 to 2.70 and 1 at 3.23 Å)"}, "lowest_mixture_of_other_formulas": [{"formula": "Ag2Se", "space_group": "P2_12_12_1", "share_of_atoms": 0.667, "formation_energy_eV_per_atom": -0.125, "structure_is_from": "the Materials Project"}, {"formula": "CuSe2", "space_group": "Pnnm", "share_of_atoms": 0.333, "formation_energy_eV_per_atom": -0.147, "structure_is_from": "the Materials Project"}], "energy_above_that_mixture_meV_per_atom": 83, "lower_form_from_a_second_start": {"space_group": "P1", "cell": {"a": 4.435, "b": 6.876, "c": 6.91, "alpha": 102.39, "beta": 80.51, "gamma": 77.92}, "sites": [["Ag", "1a", 0, 0, 0], ["Ag", "1a", 0.3443, 0.4636, 0.654], ["Ag", "1a", 0.6847, 0.6634, 0.4173], ["Ag", "1a", 0.9784, 0.2336, 0.4126], ["Cu", "1a", 0.5301, 0.5537, 1.0281], ["Se", "1a", 0.1377, 0.8114, 0.2844], ["Se", "1a", 0.5645, 0.7846, 0.8197], ["Se", "1a", 0.5072, 0.3065, 0.2218], ["Se", "1a", 0.9372, 0.2826, 0.8008]]}}, "structure": {"cell": {"a": 4.575, "b": 6.673, "c": 6.968, "alpha": 85.18, "beta": 71.81, "gamma": 77.82}, "sites": [["Ag", "1a", 0, 0, 0], ["Ag", "1a", 0.2225, 0.5452, 0.7129], ["Ag", "1a", 0.4455, 0.8379, 0.4281], ["Ag", "1a", 0.8308, 0.3837, 0.3759], ["Cu", "1a", 0.5085, 0.5002, 1.0021], ["Se", "1a", 0.1044, 0.7091, 0.2512], ["Se", "1a", 0.5285, 0.8074, 0.7846], ["Se", "1a", 0.4948, 0.2101, 0.2335], ["Se", "1a", 0.8854, 0.284, 0.7482]], "relaxed_in": "r²SCAN+rVV10", "before_relaxation": {"source": "a calculated one from the Alexandria database", "space_group": "P1", "cell": {"a": 5.771, "b": 6.155, "c": 7.268, "alpha": 75.83, "beta": 75.05, "gamma": 77.71}, "sites": [["Ag", "1a", 0, 0, 0], ["Ag", "1a", 0.1047, 0.5987, 0.7625], ["Ag", "1a", 0.3857, 0.831, 0.4154], ["Ag", "1a", 0.8187, 0.3928, 0.3933], ["Cu", "1a", 0.4888, 0.4994, 0.9983], ["Se", "1a", 0.1643, 0.6467, 0.2392], ["Se", "1a", 0.3997, 0.8478, 0.7722], ["Se", "1a", 0.6213, 0.1752, 0.2307], ["Se", "1a", 0.8171, 0.346, 0.7653]]}}, "notes_on_the_results": {"notes": ["The crystal's relaxation moved far from the starting structure.", "Through its 4 to 5 Se, each Ag shares edges with 0 to 3 Ag and 0 to 2 Cu, and corners with 8 to 13 Ag (Ag–Se–Ag 62 to 158°) and 0 to 4 Cu. Through its 4 Se, Cu shares edges with 5 Ag, and corners with 7 Ag.", "Started from a learned potential's guess instead, DFT relaxes the crystal into another form, with space group P1 and 21.81 Å³ per atom, which is 14 meV per atom lower, and which the energy above the hull doesn't count.", "Neighbours in that form: Ag1 has 5 Se at 2.58 to 2.95 Å and 1 Ag at 2.93 Å. Ag2 has 5 Se (4 at 2.59 to 3.09 and 1 at 3.54 Å), 3 Ag (1 at 2.80, 1 at 2.94 and 1 at 2.96 Å) and 1 Cu at 2.82 Å [1 more Se at 3.94 Å]. Ag3 has 4 Se at 2.56 to 2.86 Å, 2 Ag at 2.80 and 2.96 Å and 1 Cu at 2.87 Å [AgSe₄, with angles of 74 to 128°]. Ag4 has 4 Se at 2.60 to 2.75 Å and 4 Ag (1 at 2.93, 1 at 2.94 and 2 at 2.96 Å). Cu has 4 Se (2 at 2.37, 1 at 2.38 and 1 at 2.39 Å) and 2 Ag at 2.82 and 2.87 Å [CuSe₄ square, angles 83 to 94°]. Se1 has 1 Cu at 2.38 Å and 4 Ag at 2.56 to 2.80 Å. Se2 has 1 Cu at 2.37 Å and 5 Ag (4 at 2.58 to 2.95 and 1 at 3.54 Å). Se3 has 1 Cu at 2.39 Å and 5 Ag (2 at 2.67, 1 at 2.69 and 2 at 2.86 Å). Se4 has 1 Cu at 2.37 Å and 4 Ag (3 at 2.59 to 2.61 and 1 at 3.09 Å).", "The other values and the later notes are of the crystal, and not of that form.", "No lower state came from starting with parallel or opposed spins."], "on_the_method": {"known_error": "On compounds with a large volume per atom in our tests, it missed measured formation enthalpies by 0.06 eV per atom and volumes by 1.7% on average. Its competing phases and elements may have used any of our builds. Put on one zero, their energies agreed within 0.13 meV per atom in nine of ten, but about one magnetic run in fifty ended in another state."}}, "run_times": {"relaxation_and_ground_state": ["The learned potential PET-MAD, first guess at the structure, which DFT may not use (9 atoms): 13 s on 4 vCPUs (AMD EPYC).", "r²SCAN+rVV10 single point, 2 runs (9 atoms, 45 k-points, spin-polarised): 21 to 53 s each on 4 vCPUs (AMD EPYC).", "r²SCAN+rVV10 single point, 16 runs: from 12 s (9 atoms, 200 k-points, light settings) to 58 s (18 atoms, 112 k-points, spin-polarised, light settings) on 16 vCPUs (AMD EPYC), summing to 7.7 min.", "r²SCAN+rVV10 relaxation, 5 runs (9 atoms): from 18 s (60 k-points, 10 steps) to 84 s (200 k-points, 13 steps) on 16 vCPUs (AMD EPYC), summing to 3.0 min.", "r²SCAN+rVV10 single point with band energies (9 atoms, 270 k-points, bands at 594 k-points): 43 s on 16 vCPUs (AMD EPYC).", "Together these used 3.1 vCPU-hours."]}}